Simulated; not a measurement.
{"formula": "NiRhSn2", "space_group": "P-3m1", "property": "plasma frequency and Fermi velocity", "method": {"name": "r²SCAN", "program": "The DFT code and BoltzTraP2 26.3.1", "known_error": "In our tests on 28 metals, its plasma frequencies missed the measured ones by 13% in the median and were mostly too high, most of all in the magnets Fe and FeSn, at 1.7 and 2.6 times the measured."}, "notes": ["BoltzTraP2 interpolated the bands from 351 irreducible k-points. The sums over the Fermi surface are at 300 K, without spin–orbit coupling. The plasma frequency is Drude's, unscreened. All electrons are taken to have one mean free path λ, which isn't calculated. Correlations that make electrons heavier are left out."], "structure": {"cell": {"a": 3.946, "c": 5.361}, "sites": [["Ni", "1a", 0, 0, 0], ["Rh", "1b", 0, 0, 0.5], ["Sn", "2d", "1/3", "2/3", 0.239]], "relaxed_in": "r²SCAN", "starting_structure": "a calculated one, made by putting other elements into a structure from the Materials Project or the Crystallography Open Database and relaxing it with the learned potential PET-OMat"}, "values": {"plasma_frequency_eV": 6.75, "rms_fermi_velocity_1e5_m_per_s": 8.58, "resistivity_times_mean_free_path_1e-16_ohm_m2": 9.4, "lowest_plasma_frequency_eV": 4.72, "highest_plasma_frequency_eV": 7.57, "resistivity_times_mean_free_path_along_best_axis_1e-16_ohm_m2": 7.55, "resistivity_times_mean_free_path_along_worst_axis_1e-16_ohm_m2": 18.4}, "ground_state": {"method": "r²SCAN", "program": "dft", "energy_above_hull_meV_per_atom": 22, "magnetic_order": "none"}, "notes_on_the_results": {"notes": ["The plasma frequency is 7.57 eV in the ab plane and 4.72 along c, with a root mean square of 6.75. On their own k-mesh, these sums have 0.43 states per eV and atom at the Fermi level.", "The resistivity times λ is 7.55 × 10⁻¹⁶ Ω m² in the ab plane and 18.4 along c, with a harmonic mean of 9.40."]}, "run_times": {"this_property": ["r²SCAN single point with band energies, 3 runs (4 atoms, 800 k-points): from 12 s (bands at 351 k-points) to 13 s (bands at 320 k-points) on 4 vCPUs (AMD EPYC), summing to 38 s.", "BoltzTraP2, band interpolation and Boltzmann transport, 2 runs (4 atoms, 4 bands): 8 s (131 irreducible k-points) and 9 s (351 irreducible k-points) on 4 vCPUs (Intel Xeon).", "Together these used 3.7 vCPU-minutes."]}}